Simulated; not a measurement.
{"formula": "Ba3CaNp2O9", "space_group": "C2", "property": "Bader charges", "method": {"name": "r²SCAN+U (U = 1 eV on Np), with Bader's analysis of the density", "program": "our DFT code", "known_error": "In our tests on over 100 crystals, our DFT code's and VASP's mean charges of an element differed by 0.01 e in the median, and by about 0.3 e at most, in perchlorates, where our DFT code's match a calculation with all the electrons."}, "notes": ["Sites are numbered by element in the order of the structure's list, and are given only where an element's atoms differ by 0.05 e or more.", "A Bader charge is not an oxidation state: in a salt it's usually smaller, and in an alloy it also counts how the atoms share the space.", "Our own script averages the atoms' charges, and gives any maximum of the density on a bond between two like atoms of a non-metal or metalloid to those atoms.", "The values leave out spin–orbit coupling.", "The remaining notes are on the crystal's structure and ground state.", "The ground state's moments on neptunium are the spins alone, without the orbital moments that spin–orbit coupling brings. The real moments on neptunium, and their order, may be quite different, or they may vanish.", "An order of f orbitals can distort a crystal far more here than it really does.", "With spin–orbit coupling a gap in r²SCAN+U is usually too narrow, so it needn't be nearer the real one than the gap without.", "r²SCAN+U can choose the wrong magnetic order, or give one to a crystal that really has none."], "values": {"mean_charges_e": {"Ba": 1.59, "Ca": 1.57, "Np": 2.63, "O": -1.29}, "charges_of_unlike_sites_e": {"O1": -1.27, "O2": -1.35, "O3": -1.26, "O4": -1.29, "O5": -1.26}, "mean_basin_volumes_Å3": {"Ba": 24.3, "Ca": 11.3, "Np": 14.7, "O": 14.9}}, "structure": {"cell": {"a": 10.623, "b": 6.199, "c": 7.543, "beta": 90.06}, "sites": [["Ba", "2a", 0, 0, 0], ["Ba", "4c", 0.1635, 0.4856, 0.653], ["Ca", "2b", 0, 0.983, 0.5], ["Np", "4c", 0.1659, 0.4904, 0.1656], ["O", "2a", 0, 0.5636, 0], ["O", "4c", 0.0634, 0.2464, 0.3057], ["O", "4c", 0.1062, 0.718, 0.3405], ["O", "4c", 0.1741, 0.9285, 0.6834], ["O", "4c", 0.2243, 0.259, 0.9754]], "relaxed_in": "r²SCAN+U (U = 1 eV on Np)", "starting_structure": "a calculated one from the Alexandria database"}, "ground_state": {"method": "r²SCAN+U", "program": "our DFT code", "energy_above_hull_meV_per_atom": 37, "magnetic_order": "antiferromagnetic"}, "notes_on_the_results": {"notes": ["The remaining notes are on the crystal's structure and ground state.", "The crystal's relaxation began in space group P-3m1 with 15 atoms in the primitive cell, and didn't keep that symmetry."]}, "run_times": {"this_property": ["Our DFT code, r²SCAN+U single point with Bader charges (30 atoms, 72 k-points, spin-polarised): 2.5 min on 16 vCPUs (Intel Xeon)."]}}